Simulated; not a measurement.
{"formula": "Tl2SrMgF6", "space_group": "C2/m", "property": "Bader charges", "method": {"name": "r²SCAN, with Bader's analysis of the density", "program": "our DFT code", "known_error": "In our tests on over 100 crystals, our DFT code's and VASP's mean charges of an element differed by 0.01 e in the median, and by about 0.3 e at most, in perchlorates, where our DFT code's match a calculation with all the electrons."}, "notes": ["A Bader charge is not an oxidation state: in a salt it's usually smaller, and in an alloy it also counts how the atoms share the space.", "Our own script averages the atoms' charges, and gives any maximum of the density on a bond between two like atoms of a non-metal or metalloid to those atoms.", "The values leave out spin–orbit coupling.", "The remaining notes are on the crystal's structure and ground state.", "Without spin–orbit coupling, the gap in r²SCAN of a halide of Tl or Pb is typically about 10% too narrow.", "With spin–orbit coupling a gap in r²SCAN is usually too narrow, so it needn't be nearer the real one than the gap without."], "structure": {"cell": {"a": 10.551, "b": 6.051, "c": 6.279, "beta": 124.53}, "sites": [["Tl", "4i", 0.2398, 0, 0.7279], ["Sr", "2a", 0, 0, 0], ["Mg", "2d", 0, 0.5, 0.5], ["F", "4i", 0.2736, 0, 0.2324], ["F", "8j", 0.0292, 0.2646, 0.3081]], "relaxed_in": "r²SCAN", "starting_structure": "a calculated one from the Alexandria database"}, "values": {"mean_charges_e": {"Tl": 0.86, "Sr": 1.7, "Mg": 1.79, "F": -0.87}, "mean_basin_volumes_Å3": {"Tl": 27.7, "Sr": 16.0, "Mg": 4.5, "F": 14.9}}, "ground_state": {"method": "r²SCAN", "program": "our DFT code", "energy_above_hull_meV_per_atom": 45, "magnetic_order": "none"}, "run_times": {"this_property": ["Our DFT code, r²SCAN single point with Bader charges (10 atoms, 6×6×6 k-mesh): 20 s on 4 vCPUs (Intel Xeon)."]}}